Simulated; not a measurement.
{"formula": "KTl2AgCl4", "space_group": "Imma", "property": "Bader charges", "method": {"name": "r²SCAN+rVV10, with Bader's analysis of the density", "program": "our DFT code", "known_error": "In our tests on over 100 crystals, our DFT code's and VASP's mean charges of an element differed by 0.01 e in the median, and by about 0.3 e at most, in perchlorates, where our DFT code's match a calculation with all the electrons."}, "notes": ["A Bader charge is not an oxidation state: in a salt it's usually smaller, and in an alloy it also counts how the atoms share the space.", "Our own script averages the atoms' charges, and gives any maximum of the density on a bond between two like atoms of a non-metal or metalloid to those atoms.", "The values leave out spin–orbit coupling.", "The remaining notes are on the crystal's structure and ground state.", "r²SCAN+rVV10 puts Cu's and Ag's filled d levels too high, so such a compound's gap is typically 1 to 2 eV too narrow, and can close.", "With spin–orbit coupling a gap in r²SCAN+rVV10 is usually too narrow, so it needn't be nearer the real one than the gap without."], "structure": {"cell": {"a": 8.601, "b": 8.652, "c": 12.155}, "sites": [["K", "4c", 0.25, 0.25, 0.25], ["Tl", "4a", 0, 0, 0], ["Tl", "4d", 0.25, 0.25, 0.75], ["Ag", "4b", 0, 0, 0.5], ["Cl", "8h", 0, 0.0079, 0.2711], ["Cl", "8i", 0.2214, 0.25, 0.4966]], "relaxed_in": "r²SCAN+rVV10", "starting_structure": "a calculated one from the Alexandria database"}, "values": {"mean_charges_e": {"K": 0.84, "Tl": 0.72, "Ag": 0.62, "Cl": -0.72}, "mean_basin_volumes_Å3": {"K": 19.6, "Tl": 31.5, "Ag": 21.2, "Cl": 30.6}}, "ground_state": {"method": "r²SCAN+rVV10", "program": "our DFT code", "energy_above_hull_meV_per_atom": 56, "magnetic_order": "none"}, "notes_on_the_results": {"notes": ["The remaining notes are on the crystal's structure and ground state.", "The crystal's relaxation began in space group C2/c with 16 atoms in the primitive cell, and ended within 0.03 Å of the higher symmetry of space group Imma."]}, "run_times": {"this_property": ["Our DFT code, r²SCAN+rVV10 single point with Bader charges (16 atoms, 108 k-points): 17 s on 16 vCPUs (Intel Xeon)."]}}